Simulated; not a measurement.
{"formula": "Mg2SbN3", "space_group": "Cmc2_1", "property": "point defect", "of": {"defect": "C on N's site", "site": ["N", "4a", 0, 0.347, 0.8752]}, "method": {"name": "r²SCAN supercell at one k-point, searched from several starting structures in PBEsol, corrected for its size, and set against HSE06's band edges", "program": "VASP 6.6.1, with our DFT code for the band edges and the permittivity, and pydefect 0.10.1 for the correction", "known_error": "Twenty-four acceptors' levels were 0.26 eV from measured ones on average, and mostly too deep; formation energies were 0.5 eV off for Schottky and Frenkel pairs, nearly all in halides, and a like calculation of neutral oxygen vacancies was 0.8 eV off."}, "notes": ["Charges from +1 to −1 were calculated, in a supercell of 72 atoms whose images lie 10.3 Å apart. There, at one mean-value k-point, away from Γ, VASP relaxed nine defect structures with PBEsol, and then, with r²SCAN, the best at each charge that the defect held. A relaxation stops, often at its first step in the second functional, once it is predicted to gain under 4 meV more in the first or 8 meV in the second, and that gain is counted. One that runs out of steps may have up to 50 meV left. The size correction (after Kumagai and Oba) uses a static permittivity of 8.1 to 10.4 by axis. Of two sites it is on the one that is lowest at a charge of −1, by 0.99 eV in PBEsol. Its other charges were started only there, and on another site its levels may differ.", "The remaining notes are on the crystal's structure and ground state.", "The gap in r²SCAN is typically 20 to 30% too narrow, by our tests."], "caution": "Some of these results are doubtful; see the notes after them.", "structure": {"cell": {"a": 10.257, "b": 5.897, "c": 5.357}, "sites": [["Mg", "8b", 0.1703, 0.1622, 0], ["Sb", "4a", 0, 0.3244, 0.4942], ["N", "4a", 0, 0.347, 0.8752], ["N", "8b", 0.1606, 0.1745, 0.3893]], "relaxed_in": "r²SCAN", "starting_structure": "a calculated one from the Materials Project"}, "values": {"host_band_gap_eV": 2.7, "stable_charges": [0, -1], "further_charges_may_be_stable": true, "transition_levels": [{"charges": "0/-1", "above_valence_band_eV": 1.45, "below_conduction_band_eV": 1.25}], "formation_energy_with_fermi_level_at_valence_band_top_eV": {"0": 4.66, "-1": 6.11}, "formation_energy_with_fermi_level_in_mid_gap_eV": 4.66, "growth_for_these_energies": {"chemical_potentials_from_elements_at_0_K_eV": {"C": -1.39, "N": -0.07}, "in_equilibrium_with": ["elemental Sb", "solid Mg₃N₂ from the Materials Project", "solid MgCN₂ from the Materials Project"]}, "unpaired_electrons": {"0": 1, "-1": 0}, "capture_of_a_carrier": {"charge_before": -1, "captures": "hole", "zero_phonon_line_eV": 1.45, "relaxation_energy_eV": 0.46, "mean_phonon_energy_meV": 53, "huang_rhys_factor": 8.6, "classical_barrier_to_nonradiative_capture_eV": 0.53, "emission_peak_if_radiative_eV": 0.99, "emission_width_at_300_K_eV": 0.42}}, "ground_state": {"method": "r²SCAN", "program": "our DFT code", "energy_above_hull_meV_per_atom": 0, "magnetic_order": "none"}, "notes_on_the_results": {"notes": ["Aligned by the mean electrostatic potential, HSE06's valence-band top lies 0.56 eV below r²SCAN's, and its conduction-band bottom 0.16 eV above r²SCAN's, whose gap is 1.99 eV with the supercell's settings. These values leave out spin–orbit coupling, which hardly changes the ground state's gap. Unless it is said below, a deep level stays put while those edges move, so its depth changes by that edge's shift.", "At a charge of −1, it has 2 Sb at 2.05 Å and 2 Mg at 2.16 Å, where N had 2 Sb at 2.04 Å and 2 Mg at 2.16 Å. At a charge of 0, with one unpaired electron and 58% of the atoms' spin on one C, it has 2 Sb at 2.11 Å and 2 Mg at 2.26 Å, where N had 2 Sb at 2.04 Å and 2 Mg at 2.16 Å. At a charge of +1, it has 2 Sb at 2.09 Å and 2 Mg at 2.22 to 2.29 Å, where N had 2 Sb at 2.04 Å and 2 Mg at 2.16 Å.", "By these energies the crystal can't form from N₂ at 1000 K and 1 bar (−1.03 eV for N), so the growth that needs the least of that gas is taken, whether or not it is the best.", "At a charge of −1 the defect can capture a hole from the valence-band top, which frees 1.45 eV. The atoms then move, by 1.7 amu^½ Å in mass-weighted distance, and give 0.46 eV to phonons, so the emission peaks at 0.99 eV. Of that relaxation, 0.17 eV is the correction for the cell's size, mostly for the ions' polarisation beyond it. The motion and its forces are only those within the cell. By the forces that set off that motion, the phonons' mean energy is 53 meV, and so the Huang–Rhys factor is 8.6. That makes the band 0.37 eV wide at half its height in the cold, and 0.42 eV at 300 K. The two states' parabolas cross 0.53 eV up, which is the classical barrier to capture without light. Any error in HSE06's gap passes into these energies. Stiff modes rule the phonons' mean energy, so the Huang–Rhys factor is a lower bound. In our tests in GaN, this method's emission peaks were 0.15 to 0.9 eV too low.", "The energy at a charge of +1 turns on whether one of its orbitals shifts with a band edge from r²SCAN to HSE06, so neither that nor its levels are settled. Whether a charge more positive than 0 is stable isn't known, since that turns on an energy that this method can't give.", "These numbers aren't settled, and are only for information. With the Fermi level at the valence-band top, the formation energy came out at 4.65 eV at a charge of +1. Counted from the valence-band top, the runs put the level (+1/0) at 0.01 eV.", "Only the nearest neighbours are listed, so longer bonds may be left out. HSE06 often makes so wide a gap too narrow, by a few tenths of an eV or, in the widest, by over 2 eV, so levels may lie further from one edge or both than is given, and one just inside the true gap may be missed. The edges' error also passes into the formation energies of charged states, and of those with a shallow or localised carrier.", "The remaining notes are on the crystal's structure and ground state.", "An estimate puts this formula's other structure higher. It rests on a stored DFT result in our DFT code's r²SCAN+rVV10, shifted by a fit to the scale of our DFT code's r²SCAN. Only the shift depends on a structure that a learned potential relaxed."]}, "run_times": {"this_property": ["Our DFT code, r²SCAN single point (12 atoms, 72 k-points): 8 s on 4 vCPUs (AMD EPYC).", "Our DFT code, HSE06 single point with band energies (12 atoms, 64 k-points, bands at 2 k-points): 38 s on 16 vCPUs (AMD EPYC).", "Our DFT code, r²SCAN single point with band energies (12 atoms, 150 k-points, bands at 4 k-points): 11 s on 4 vCPUs (AMD EPYC).", "Our DFT code, r²SCAN DFPT Γ-point phonons, permittivity and Born charges with their ground state (12 atoms, 96 k-points, further k-points of its own for the field's response): 3.0 min on 4 vCPUs (Intel Xeon Platinum 8488C).", "pydefect, finite-size charge corrections, 10 runs: 1 to 3 s each on 4 vCPUs (AMD EPYC), summing to 21 s.", "Its runs, timed or not, include those on the perfect crystal, and any on an element, but not those behind its hull of competing phases."]}}